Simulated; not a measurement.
{"formula": "TaV2Pt", "space_group": "Ama2", "property": "magnetic ordering temperature, exchange couplings and magnons", "method": {"name": "r²SCAN linear response, with a classical Monte Carlo", "program": "The DFT code and UppASD 6.0.2"}, "notes": ["The spins are turned slightly, with all the electrons free to relax, and the energy is mapped on E = −Σ J e·e over pairs of unit vectors, so a positive J favours parallel spins.", "The response is on a k-mesh of 686 points, with 92 empty bands and a smearing of 0.1 eV.", "The Curie–Weiss temperature is much rougher than an ordering temperature, and can have the wrong sign where couplings compete.", "A coupling's neighbours are the number of such pairs that an atom of its first site has, on average.", "An element's sites are numbered as they come in the structure.", "The values leave out spin–orbit coupling.", "The remaining notes are on the crystal's structure and ground state.", "r²SCAN can give a metal moments that are too large, or that the real one lacks, and can choose the wrong order."], "caution": "Some of these results are doubtful; see the notes after them.", "values": {"neel_temperature_K": 479, "mean_field_temperature_K": 886, "curie_weiss_temperature_K": -556, "model_keeps_the_order": true, "magnon_bandwidth_meV": 275, "fastest_magnon_speed_km_per_s": 66, "mean_spins_with_what_they_induce_μB": {"V1": 1.74}, "chief_couplings": [{"pair": "V1–V1", "distance_Å": 2.46, "neighbours": 2, "spins": "opposed", "J_meV": -93.0}, {"pair": "V1–V1", "distance_Å": 4.92, "neighbours": 2, "spins": "parallel", "J_meV": -1.6}, {"pair": "V1–V1", "distance_Å": 4.95, "neighbours": 4, "spins": "parallel", "J_meV": 6.3}, {"pair": "V1–V1", "distance_Å": 5.53, "neighbours": 4, "spins": "opposed", "J_meV": -3.8}, {"pair": "V1–V1", "distance_Å": 5.53, "neighbours": 4, "spins": "opposed", "J_meV": 1.8}, {"pair": "V1–V1", "distance_Å": 6.98, "neighbours": 2, "spins": "parallel", "J_meV": 3.6}, {"pair": "V1–V1", "distance_Å": 6.98, "neighbours": 4, "spins": "parallel", "J_meV": 2.1}, {"pair": "V1–V1", "distance_Å": 6.98, "neighbours": 4, "spins": "parallel", "J_meV": 0.7}, {"pair": "V1–V1", "distance_Å": 7.02, "neighbours": 2, "spins": "parallel", "J_meV": 3.1}]}, "structure": {"cell": {"a": 4.92, "b": 7.016, "c": 6.987}, "sites": [["Ta", "4b", 0.25, 0.1288, 0], ["V", "4a", 0, 0, 0.3823], ["V", "4b", 0.25, 0.3808, 0.2499], ["Pt", "4b", 0.25, 0.2491, 0.6264]], "relaxed_in": "r²SCAN", "starting_structure": "a calculated one from the Open Quantum Materials Database"}, "ground_state": {"method": "r²SCAN", "program": "dft", "energy_above_hull_meV_per_atom": 7, "magnetic_order": "antiferromagnetic"}, "notes_on_the_results": {"notes": ["With all its spins parallel, the crystal lies 87 meV per spin above this order in r²SCAN, which is far less than in the model. So its spins don't follow the model, and none of these values can be relied on.", "In this calculation it is a metal.", "All of one atom's couplings add up to: V1 +229 meV. In such a sum each counts as positive where it favours this order. The model fades them out between 7 and 14 Å, and each sum is of the faded ones, though the chief couplings are given whole. In the model, parallel spins lie 186 meV per spin above this order, with the structure held.", "In the model this order is stable against every small turn, so no spiral, canting or other order lies lower.", "The magnons are from linear spin-wave theory without anisotropy. The higher magnons would be broadened by the electrons' spin flips."]}, "run_times": {"this_property": ["r²SCAN single point (8 atoms, 128 k-points, spin-polarised, light settings): 13 s on 4 vCPUs (Intel Xeon).", "r²SCAN single point with exchange couplings (8 atoms, 686 k-points, spin-polarised): 30 min on 16 vCPUs (AMD EPYC).", "UppASD, classical Heisenberg Monte Carlo temperature scan with the model's ground state and spin waves (2 spins and 184 couplings per cell, supercells of some thousands of spins): 23 s on 16 vCPUs (AMD EPYC).", "Together these used 8.0 vCPU-hours."]}}